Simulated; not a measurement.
{"formula": "CaRuVO6", "space_group": "P-31c", "property": "magnetocrystalline anisotropy and orbital moments", "method": {"name": "r²SCAN with spin–orbit coupling, in the projected form, by second variation", "program": "dft", "known_error": "On insulators with first-row d³ or high-spin d⁵ ions in our tests, it missed the measured anisotropy by up to 0.35 meV per magnetic atom. On eight of those in the DFT code, second variation missed by up to 0.13 meV, which was half of that crystal's measured value, and gave the wrong sign for one with a tiny anisotropy. r²SCAN has no unique form for spins that can tilt. On 60 random magnets with small cells, in the DFT code but with older PAW data and coarser k-meshes, the spin–orbit part in its multicollinear form, which we trust less, differed from the projected form's by a median of 21%, and had the other sign for 6. In the projected form, second variation came within 10% of self-consistent runs for 56 of the 58 of those that had both."}, "notes": ["These values belong to the calculated collinear order, which may well not be the real one, and another order would have others.", "With 4d and 5d ions we have set three insulators against measurements, whose sizes are uncertain by a factor of two or three. For SrRu₂O₆ and NaOsO₃ r²SCAN gave the measured easy axis, but a smaller size, by up to about five times, or fifteen with canting left out. For (NH₄)₂ReF₆, with rubidium standing in for its ammonium, it gave about twice the size that a powder's susceptibility suggests, and the other sign.", "The anisotropy is for 0 K, and includes the dipolar energy. We haven't tested the orbital moments against measurements.", "The remaining notes are on the crystal's structure and ground state.", "A non-collinear magnetic order, of which none was calculated, may be lower.", "r²SCAN can choose the wrong magnetic order, or give one to a crystal that really has none."], "caution": "The crystal's structure or ground state is in some doubt; see the notes after the results.", "structure": {"cell": {"a": 5.047, "c": 9.973}, "sites": [["Ca", "2b", 0, 0, 0], ["Ru", "2c", "1/3", "2/3", 0.25], ["V", "2d", "2/3", "1/3", 0.25], ["O", "12i", 0.0096, 0.3773, 0.6453]], "relaxed_in": "r²SCAN", "starting_structure": "a calculated one from the Alexandria database"}, "values": {"anisotropy_constant_MJ_per_m3": 0.9, "anisotropy_energy_meV_per_magnetic_atom": 0.62, "easy_axis": "[0.03 0 1]", "hard_axis": "[120]", "direction_is_clear_of_the_known_error": true, "orbital_moments_μB": {"spins along [0.03 0 1]": {"Ru": -0.016, "V": -0.001, "O": 0.004}, "spins along [1 0 −0.01]": {"Ru": -0.013, "V": 0.002, "O": 0.003}}}, "ground_state": {"method": "r²SCAN", "program": "dft", "energy_above_hull_meV_per_atom": 67, "magnetic_order": "antiferromagnetic"}, "notes_on_the_results": {"notes": ["In the calculated order, spins are opposed in 2/3 of the Ru–Ru pairs at 5.05 Å and in 2/3 at 5.78 Å. The real crystal's pattern can be another.", "Spin–orbit coupling is added to the collinear state by second variation. In r²SCAN the spin moments within atomic spheres are Ru ±1.53, O ±0.10 μB. Without spin–orbit coupling, and on a rough k-mesh, the gap is about 1.2 eV.", "The easiest direction is [0.03 0 1]. Spins along [1 0 −0.01] cost 0.62 meV per magnetic atom more, and along [120], the hardest, 0.66. The barrier between the first two is K = 0.90 MJ/m³. The order has less symmetry than the crystal, and this is for the domain whose spins are reversed by the shortest step along [110] and kept by that along a.", "In meV per magnetic atom, the energy along [1 0 −0.01] less that along [0.03 0 1] is made of +0.63 from spin–orbit coupling in second variation and −0.01 from the dipolar fields between the atoms (without a sample's shape). Half the change in each element's spin–orbit energy is Ca +0.00, Ru +0.53, V +0.06, O +0.05. That splits what two elements cause together equally between them, and would add up to the first part if second order were exact.", "Orbital moments are means over a site's atoms, projected on orthogonalised (Löwdin) atomic orbitals, in second variation, and positive where parallel to the atom's spin.", "The dipolar part is summed over the spin density of the run without spin–orbit coupling. It leaves out each atom's field on itself, taking an atom to be all the points that lie nearest to it.", "In its projected form, r²SCAN sees the spin density only along the direction that is being tested, so a tilt of the spins away from that direction has no exchange field.", "The finest k-mesh has 192 points, with a smearing of 0.05 eV. The directions are compared by their free energies at that smearing. The PAW data and the cutoff, of 594 eV, are the defaults of the DFT code.", "The remaining notes are on the crystal's structure and ground state.", "Without a U, the gap in r²SCAN of a compound with moments on an open d shell can be several times too narrow.", "The ground state leaves out spin–orbit coupling, which is strong on Ru, and can change or remove the moments, and with them the order and any gap."]}, "run_times": {"this_property": ["r²SCAN single point (36 atoms, 24 k-points, spin-polarised): 20 s on 8 vCPUs (Intel Xeon).", "NumPy and SciPy, dipolar sum over the spin density: 22 s on 8 vCPUs (Intel Xeon).", "r²SCAN single point with force-theorem magnetic anisotropy, continued from the converged state, 2 runs (36 atoms, 24 k-points, spin-polarised): 85 s and 4.7 min (192-point k-mesh for the non-self-consistent bands) on 8 vCPUs (Intel Xeon).", "Together these used 54 vCPU-minutes."]}}